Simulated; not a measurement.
{"formula": "Lu4NiGa12", "space_group": "Im-3m", "property": "optical response and colour of a metal", "method": {"name": "r²SCAN", "program": "dft", "known_error": "In our tests on 21 metals, its reflectance near 633 nm missed the measured one by 4 percentage points in the median, but by 19 to 28 in copper, TiN and AuAl₂, and in an earlier test by 38 in VN."}, "notes": ["The spectrum is that of independent particles, without local fields or spin–orbit coupling. The free electrons' damping isn't calculated, but taken as 0.1 eV. The transitions between bands are smeared by 0.1 eV, and their lifetimes, which would smooth peaks and dips, are left out.", "A reflectance is a flat surface's at normal incidence, and the colour is that of its mirror reflection in daylight. They and ε are means over polarisations. The film is free-standing and has that mean ε, and the sunlight is AM1.5G. The sphere is far smaller than the wavelength, and a value for a range is a mean over photon energy.", "The lowest plasmon is taken as the first energy at which ε₁ rises through zero with an ε₂ under 2, or under 5 if that zero is sharp. The strongest peak of energy loss can lie far higher. Over 8 eV ε₁ often grazes zero, so the plasmon can be many eV wide, and another zero could have counted. Its energy hasn't been tested against measurement."], "structure": {"cell": {"a": 8.391}, "sites": [["Lu", "8c", 0.25, 0.25, 0.25], ["Ni", "2a", 0, 0, 0], ["Ga", "12d", 0.25, 0, 0.5], ["Ga", "12e", 0.2872, 0, 0]], "relaxed_in": "r²SCAN", "starting_structure": "a calculated one from the Materials Project"}, "values": {"unscreened_plasma_energy_of_free_electrons_eV": 3.42, "lowest_plasmon_eV": 14.63, "interband_onset_eV": null, "reflectance_percent": {"450 nm": 65, "550 nm": 65, "633 nm": 64, "650 nm": 64}, "permittivity_at_633_nm": {"ε1": -6.2, "ε2": 32}, "interband_ε2": {"0.5 eV": 144, "0.75 eV": 76, "1 eV": 62, "1.25 eV": 54, "1.5 eV": 40, "2 eV": 32, "3 eV": 19, "5 eV": 7.2}, "plasmonic_quality_−ε1/ε2_at_633_nm": 0.19, "colour_CIELAB": {"L*": 85, "a*": -2, "b*": 0, "C*": 2}, "sunlight_absorbed_by_an_opaque_piece_percent": 31, "daylight_through_a_10_nm_film_percent": 13, "absorption_of_a_small_sphere_in_water_um2_per_um3": {"400 to 700 nm": 10, "700 to 1350 nm": 3.2}, "mean_interband_ε2_from_800_to_2500_nm": 69}, "ground_state": {"method": "r²SCAN", "program": "dft", "energy_above_hull_meV_per_atom": 0, "magnetic_order": "none"}, "notes_on_the_results": {"notes": ["With the transitions between bands, the lowest plasmon lies at 14.63 eV, where the mean ε₁ rises through zero and ε₂, with the free electrons' part, is 0.23.", "The mean ε₂ of the transitions between bands is already over 1 at 0.3 eV, the lowest energy that is looked at, so no onset is given. A clear window, in which it stays under 1 just above the plasmon, is looked for only where the plasmon lies under 5 eV.", "The absorption of a small sphere of it in water has no strong, clear peak between 0.5 and 5 eV, but rises to 72 μm² per μm³ by 5 eV. The sphere's plasmon needs ε₁ near −3.5 and a small ε₂."]}, "run_times": {"this_property": ["r²SCAN single point with independent-particle optics (17 atoms, 6×6×6 k-mesh, 250 bands, k·p interpolation between the k-points): 2.4 min on 4 vCPUs (AMD EPYC)."]}}